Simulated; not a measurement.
{"defect": "O in place of N", "passivant": "H", "place": "4.1 Å into the Al₀.₂₅Ga₀.₇₅N from interface 1, the metal face, (0001), of Al₀.₂₅Ga₀.₇₅N under Si₃N₄", "stack": "Si₃N₄ on the polar faces of Al₀.₂₅Ga₀.₇₅N", "series": ["H beside an impurity on one N site of Al₀.₂₅Ga₀.₇₅N (at N104) in a stack of Si₃N₄ on the polar faces of Al₀.₂₅Ga₀.₇₅N, by the impurity", "H beside O on the N site of Al₀.₂₅Ga₀.₇₅N in a stack of Si₃N₄ on the polar faces of Al₀.₂₅Ga₀.₇₅N, by its depth at interface 1, the metal face, (0001), of Al₀.₂₅Ga₀.₇₅N under Si₃N₄"], "model": "The clean cell has 292 atoms and is 11.5 × 11.5 Å in the plane. It repeats 12 Å of Al₀.₂₅Ga₀.₇₅N and 11 Å of amorphous Si₃N₄, with no vacuum. In the plane the Al₀.₂₅Ga₀.₇₅N has r²SCAN's lattice constant of GaN (a = 3.184 Å). About a quarter of each plane's cations are Al, at random, but its band edges are an ordered alloy's. The film is one small network of about 3.0 g/cm³, which stands in for the glass. 10% of its atoms are H, which its band edges and permittivity leave out. Interface 1 has ten Ga–N and three Al–N bonds to the film. Interface 2 has seven N–Si bonds to the film, with three threefold N atoms left unbonded to it. Both faces' bonding was chosen by counting electrons, to fill every bond and to offset the crystal's polarisation. In r²SCAN the highest filled level, which lies mostly on N in the film, is 0.5 eV over the channel's valence edge. The cell has one twofold N atom, five fourfold N atoms and one fivefold Si atom. The cell has the bonds of a model of Si₃N₄ on the polar faces of GaN. That is one of 48 networks that were annealed by switching bonds under a model of springs, with 21 H atoms on chosen sorts of site. The learned potential PET-MAD relaxed the lowest, and r²SCAN chose among eight for a low energy, a clean gap, a small field in the channel and a usual density. The cell was aged until 47 anneals and pushes with PET-MAD proposed nothing that r²SCAN put 0.01 eV lower. r²SCAN then relaxed its atoms and its period. A real interface has many local structures, and this is only one.", "method": "Plane-wave PAW DFT in our DFT code, with waves that fade out about a cutoff of 510 eV and end at 561, the one k-point (¼, ¼, ¼) and 0.01 eV of Gaussian smearing. The meta-GGA r²SCAN and the screened hybrid HSE06 each relaxed all the atoms, at a fixed lattice. The learned potential PET-MAD, which knows no charge, relaxed 52 starts of the bare defect and 88 with the passivant, and proposed their forms. Rough neutral single points, and then the relaxed states' orbitals, suggested which charges could be stable with the Fermi level between about 0.0 and 4.0 eV on HSE06's scale below. No charge past ±4 was tried, nor past ±2 in a cell that differs from the clean one only by an O atom or an added H. r²SCAN relaxed the likeliest forms, and any that were built by rule, with the charge +1 or 0 when bare and +2, +1 or 0 with the passivant. In each charge that the bare defect or the passivated one held, it also relaxed any new form among the lowest two that another learned potential found from those forms and 32 or more distortions. For the bare and the passivated defect that search had two rounds, whose starts and forms are counted together, repeats included. The second had more and other distortions, and handed up to twice as many forms to r²SCAN. HSE06 relaxed the lowest of them, and further starts. Each charge's lowest state was then solved again with a free spin and a search for lower electronic states. A charge counts only if it stays at the defect, and its periodic images are removed by this study's own solution of Komsa and Pasquarello's model for layered dielectrics. The single points are only of the charges that HSE06 holds. So small a cell can't show a shallow level. A layer's band edges are calculated apart, in the same functional on a k-mesh, and lined up by the potential at its inner atoms. They are the bulk material's, and lack a thin layer's confinement, though a monolayer's are those of the lone sheet. A crystal's have r²SCAN's shift from spin–orbit coupling, which nothing else has, and a glass's lie in the tails of its bands. No energy has vibrations or temperature.", "known_errors": "Against 10 measured activation energies of H₂'s reaction with dangling bonds and of the H's loss, with zero-point terms, HSE06 was 0.35 eV off on average (16% of their size). That missed our marks, but beat predicting no change between like cases. The others' mean misses were: HISS 0.36 eV (17%), r²SCAN 0.39 eV (18%). At the Si and Ge of a channel, its barriers counted from H₂ in the gas were on average 0.33 eV too low (21%), and its energies to free an H atom 0.48 eV too high (18%). Some of the measured barriers count from H₂ dissolved in the oxide, which could move that first error by 0.1 eV (6%) either way. Those are all in Si, SiGe, SiC or SiO₂, and no other material's, passivant's or step's energy was checked. r²SCAN's anharmonic X–H stretches were on average 2.6% from 12 measured ones, some of them on free surfaces. That failed our check, as it did no better between like cases than predicting no change. Against 10 measured levels of dangling bonds at Si and SiC under SiO₂, HSE06 was 0.58 eV off on average (28% of the gap). That failed our check, as it did no better between like cases than predicting no change. On Si its +1/0 levels were on average 0.31 eV too low (28%), and its 0/−1 levels 0.13 eV too high (12%). On SiC those of a C adatom over a second-layer C, which may not be the measured centre, were 2.01 eV too high (62%). On the hollow site, which was tried afterwards, its +1/0 level was 0.43 eV too low (13%), and its 0/−1 level 0.92 eV too high (28%). Against 46 measured levels of main-group defects in bulk crystals, placed in the middle of such stacks' channels, HSE06 gave a value for 43, and was 0.13 eV off on average (7% of the gap). That missed our marks, but beat predicting no change between like cases. Against 24 measured levels of transition metals placed likewise, HSE06 was 0.18 eV off on average (13% of the gap). That passed our check. Against 9 measured levels in insulators, which are less surely assigned, HSE06 gave a value for 7, and was 0.54 eV off on average (8% of the insulator's calculated gap), mostly too low. That missed our marks, but beat predicting no change between like cases. Against 36 measured valence offsets at insulators, HSE06 was 0.73 eV off on average (36% of their size), mostly too low. That missed our marks, but beat predicting no change between like cases. HSE06's isotropic hyperfine couplings were a median of 22% from 9 measured ones. That missed our marks, but beat predicting no change between like cases. This stack's HSE06 barrier for holes from Al₀.₂₅Ga₀.₇₅N into amorphous Si₃N₄, at its (0001) face, is 0.83 eV (19% of the latter layer's calculated gap) under one laboratory's measurement. This stack's HSE06 barrier for electrons from Al₀.₂₅Ga₀.₇₅N into amorphous Si₃N₄, at its (0001) face, is 0.70 eV (94%) over one laboratory's measurement. At the nitride's K centre (a dangling bond on Si with three N behind it), HSE06 had the neutral's spin on that Si, as measured, at 6 of 6 sites, and the measured negative U at 2 of 6 sites (with no value at 1). The mean of its two levels was 1.22 eV too low (27% of the gap). This is no independent check. A 4×4 k-mesh moved r²SCAN's formation energies of seven defects by up to 0.03 eV (about 1%) in a stack on Si that is 12 Å wide, and a Si vacancy's by 0.18 eV (about 5%) in one of 11 Å. The search for forms had one round unless the method says two, and it can miss a lower one, above all in a glass. After one round, a harder search put some charge over 0.1 eV lower in r²SCAN in 18 of 70 random defects, by 0.55 eV on average (19% of those formation energies) and up to 1.3. After two, a third round did so in 8 of 50 others, by 0.47 eV on average (23% of those formation energies) and up to 1.0. A state with fewer than two unpaired electrons had our DFT code's light search for lower electronic states, and its standard one lowered none of 180 such states. In 139 defects, VASP's r²SCAN levels on the same structures differed by 0.02 eV on average (0.8% of the first layer's HSE06 gap). In 73 cases drawn at random, a wider search from another seed found a passivated form over 0.1 eV lower in r²SCAN for 21, by up to 3.44 eV (74% of its binding energy). In 69 cases, VASP's r²SCAN binding energy on the same structures differed by 0.03 eV on average (0.5%).", "notes": ["In HSE06's charge +2 and 0 the passivant isn't bonded to O293, as it is in the rest. A level between the two sorts moves the passivant, which may have a barrier.", "The lone interstitial: In HSE06's charge +1 it brings the new bonds N5–Al50 and N65–H293. In HSE06's charge −1 it brings the new bonds Al50–H293, Al51–H293 and Al56–H293.", "In HSE06 the valence band of amorphous Si₃N₄ reaches into the gap of Al₀.₂₅Ga₀.₇₅N, to 0.80 eV, so a level or a Fermi level under that lies in that band.", "Bare: At a level outside the gap of Al₀.₂₅Ga₀.₇₅N, one of the two charges would in time give its carrier to those bands. It stays at the defect here, since this thin cell's gap is wider or its own atoms hold it.", "With the passivant: In charge +2 it lies 2.7 Å into the Al₀.₂₅Ga₀.₇₅N from interface 1, the metal face, (0001), of Al₀.₂₅Ga₀.₇₅N under Si₃N₄."], "conventions": "Edges, levels and orbitals count from each functional's own valence edge of Al₀.₂₅Ga₀.₇₅N, where that layer comes nearest to the bare defect, though a lone interstitial inside that layer counts from the edge at its own place. A built-in field makes that edge vary with depth, which moves any energy that changes the charge. A binding energy is what it takes to remove the passivant, and a reaction energy is negative where passivation gives energy off. An energy at an edge or at mid-gap has the Fermi level there in Al₀.₂₅Ga₀.₇₅N, and each defect in its lowest held charge. Atoms keep their numbers in the clean stack, added ones follow those, and z runs across the layers. Each near atom is at its periodic image nearest the defect, so a bond may cross the cell's edge. An IAO charge is an atom's charge in our DFT code's intrinsic atomic orbitals.", "band_edges_eV": {"HSE06": {"Al₀.₂₅Ga₀.₇₅N": {"valence": 0.0, "conduction": 3.72}, "amorphous Si₃N₄": {"valence": 0.8, "conduction": 5.24}}, "HISS": {"Al₀.₂₅Ga₀.₇₅N": {"valence": 0.0, "conduction": 4.6}, "amorphous Si₃N₄": {"valence": 0.72, "conduction": 6.0}}, "TASK": {"Al₀.₂₅Ga₀.₇₅N": {"valence": 0.0, "conduction": 3.68}, "amorphous Si₃N₄": {"valence": 0.9, "conduction": 5.41}}, "r²SCAN": {"Al₀.₂₅Ga₀.₇₅N": {"valence": 0.0, "conduction": 2.9}, "amorphous Si₃N₄": {"valence": 0.85, "conduction": 4.4}}, "G₀W₀ from HSE06, in the bulk crystal, on HSE06's scale, with no like correction to the defect's levels": {"known_error": "G₀W₀'s edges aren't shown to be better than the hybrids'. It has no vertex terms or vibrations, its gap of Si is 1.41 eV, or 26% over the 1.12 measured at room temperature, and a start from r²SCAN made seven crystals' gaps 6 to 15% narrower.", "Al₀.₂₅Ga₀.₇₅N": {"valence": -0.83, "conduction": 3.66}}}, "binding_energy_eV": {"against a free H atom": {"with both in charge +1": {"HSE06": -0.19, "HISS": -0.25, "r²SCAN": -0.09}, "with both in charge 0": {"HSE06": 2.3, "HISS": 2.46}, "at the valence edge": {"HSE06": 2.79, "HISS": 3.2, "r²SCAN": 2.27}, "at mid-gap": {"HSE06": 0.93, "HISS": 0.89, "r²SCAN": 0.82}, "at the conduction edge": {"HSE06": 2.15, "HISS": 2.19, "r²SCAN": 1.99}}, "against interstitial H, as found at one place 5.8 Å into the Al₀.₂₅Ga₀.₇₅N": {"at the valence edge, where HSE06 gives that the charge +1": {"HSE06": -1.24, "r²SCAN": -1.17}, "at mid-gap, where HSE06 gives that the charge +1": {"HSE06": -1.24, "r²SCAN": -1.17}, "at the conduction edge, where HSE06 gives that the charge −1": {"HSE06": 0.92, "r²SCAN": 0.93}}}, "reaction_energy_at_mid-gap_eV": {"exchanging atoms with H₂ molecules": {"HSE06": 1.34, "HISS": 1.37, "r²SCAN": 1.52}}, "effect on the gap of Al₀.₂₅Ga₀.₇₅N": {"bare, it has the charge +1 across the gap, as a fixed charge or an ionised donor; with the passivant, it has a deep level in the gap": ["HSE06", "r²SCAN"], "bare, it has a deep level in the gap; with the passivant, it has a deep level in the gap": ["HISS", "TASK"]}, "lowest_held_charges_as_the_Fermi_level_rises_through_that_gap": {"bare": {"HSE06": ["+1"], "HISS": ["+1", "−1"], "TASK": ["+1", "−1"], "r²SCAN": ["+1"]}, "passivated": {"HSE06": ["+2", "0"], "HISS": ["+2", "0"], "TASK": ["+2", "0"], "r²SCAN": ["+2", "0"]}}, "charge_transition_levels_eV": {"bare": {"+1/0, which are never the lowest together in HSE06": {"HSE06": 3.87, "HISS": 4.42, "TASK": 3.67}, "+1/−1": {"HSE06": 3.83, "HISS": 4.38, "TASK": 3.62}, "0/−1, which are never the lowest together in HSE06": {"HSE06": 3.78, "HISS": 4.33, "TASK": 3.56}}, "passivated": {"+2/+1, which are never the lowest together in HSE06": {"HSE06": 2.98, "HISS": 3.44, "TASK": 2.75, "r²SCAN": 2.36}, "+2/0": {"HSE06": 2.18, "HISS": 2.58, "TASK": 1.78, "r²SCAN": 1.59}, "+1/0, which are never the lowest together in HSE06": {"HSE06": 1.38, "HISS": 1.71, "TASK": 0.8, "r²SCAN": 0.82}}}, "agreement_of_the_functionals": {"spread_of_the_binding_energy_at_mid-gap": "0.11 eV, or 12% of HSE06's binding energy", "all_give_the_reaction_with_the_elements_one_sign": true}, "bare_at_mid-gap_in_HSE06": [{"charge": "+1", "net_spin_moment_mu_B": 0, "atoms": [{"atom": "O293", "bonds_angstrom": {"Ga89": 2.011, "Ga108": 2.023, "Ga118": 2.03, "Ga120": 2.102}, "bond_angles_degrees": [105.6, 106.0, 109.7, 110.9, 111.6, 112.8], "iao_charge": -0.7}], "new_bonds_angstrom": {"Ga89–O293": 2.01, "Ga108–O293": 2.02, "Ga118–O293": 2.03, "Ga120–O293": 2.1}, "largest_move_of_a_host_atom_angstrom": {"within 5 Å": 0.11, "beyond": 0.03}, "included_correction_for_periodic_images_eV": 0.11}], "passivated_in_HSE06": [{"charge": "+2", "net_spin_moment_mu_B": 0, "atoms": [{"atom": "O293", "bonds_angstrom": {"Ga118": 1.996, "Ga89": 2.017, "Ga108": 2.021, "Ga120": 2.111}, "bond_angles_degrees": [103.4, 106.1, 109.8, 111.2, 112.8, 113.4], "iao_charge": -0.7}, {"atom": "H294", "bonds_angstrom": {"N133": 1.021, "Ga146": 1.922}, "bond_angles_degrees": [117.5], "iao_charge": 0.27}, {"atom": "N133", "bonds_angstrom": {"H294": 1.021, "Ga118": 1.924, "Ga149": 1.992, "Ga147": 2.011}, "bond_angles_degrees": [86.1, 93.9, 108.4, 110.9, 122.5, 135.6], "iao_charge": -0.82, "iao_charge_in_the_clean_stack": -0.88}, {"atom": "Ga146", "bonds_angstrom": {"N243": 1.85, "N128": 1.85, "H294": 1.922, "N130": 1.954}, "bond_angles_degrees": [69.9, 97.4, 109.3, 112.2, 114.7, 134.0], "iao_charge": 0.9, "iao_charge_in_the_clean_stack": 0.86}], "new_bonds_angstrom": {"Ga89–O293": 2.02, "Ga108–O293": 2.02, "Ga118–O293": 2.0, "Ga120–O293": 2.11, "N133–H294": 1.02, "Ga146–H294": 1.92}, "broken_bonds_angstrom": {"N133–Ga146": 2.56}, "largest_move_of_a_host_atom_angstrom": {"within 5 Å": 0.45, "beyond": 0.06}, "included_correction_for_periodic_images_eV": 0.43, "near_atoms_angstrom": {"O293": [-0.17, 0.11, -0.36], "Ga108": [1.21, -1.25, 0.23], "Ga120": [0.31, 2.0, 0.43], "Ga118": [-2.03, -0.43, 0.11], "Ga89": [-0.16, 0.06, -2.38], "N123": [1.16, -1.15, 2.14], "N133": [-1.8, -0.32, 2.02], "Ga149": [-0.07, 0.2, 2.86], "H294": [-1.48, -1.28, 2.1], "N96": [2.91, -0.7, -0.42], "N103": [0.68, -3.01, -0.37], "N97": [2.04, 2.38, -0.28], "N135": [0.31, 2.01, 2.42], "N105": [-1.07, 3.09, -0.3], "N63": [1.16, -1.25, -2.84], "N101": [-2.46, -2.24, -0.36], "N73": [-1.95, -0.45, -2.86], "Ga111": [3.36, 1.05, 0.31], "Ga86": [-2.42, -2.27, -2.32], "N130": [-1.14, -3.47, 2.18], "Ga147": [-3.31, 0.77, 2.77], "Ga146": [-2.63, -2.52, 3.0], "N128": [-4.24, -2.86, 2.14], "N243": [-2.18, -2.06, 4.74]}}, {"charge": "+1", "net_spin_moment_mu_B": 1, "atoms": [{"atom": "O293", "bonds_angstrom": {"H294": 1.053, "Ga89": 1.983, "Ga118": 2.006, "Ga108": 2.018}, "bond_angles_degrees": [93.7, 95.7, 105.8, 115.1, 116.9, 121.8], "iao_charge": -0.65}, {"atom": "H294", "bonds_angstrom": {"O293": 1.053, "Ga120": 1.856}, "bond_angles_degrees": [174.2], "iao_charge": 0.24}, {"atom": "Ga120", "bonds_angstrom": {"H294": 1.856, "N97": 1.942, "N105": 1.943, "N135": 1.963}, "bond_angles_degrees": [96.0, 99.6, 107.0, 112.5, 117.6, 119.1], "iao_charge": 0.6, "iao_charge_in_the_clean_stack": 0.85}], "new_bonds_angstrom": {"Ga89–O293": 1.98, "Ga108–O293": 2.02, "Ga118–O293": 2.01, "Ga120–H294": 1.86, "O293–H294": 1.05}, "largest_move_of_a_host_atom_angstrom": {"within 5 Å": 0.38, "beyond": 0.05}, "hirshfeld_spins": {"Ga120": 0.29, "O293": 0.17, "H294": 0.12, "N135": 0.07}, "hyperfine_couplings_MHz": [{"atom": "Ga120", "isotope": "Ga-69", "isotropic": 1099.4, "principal_values": [992.7, 993.8, 1311.7]}, {"atom": "O293", "isotope": "O-17", "isotropic": -174.8, "principal_values": [-229.7, -147.5, -147.3]}, {"atom": "H294", "isotope": "H-1", "isotropic": 50.5, "principal_values": [13.4, 13.9, 124.4]}, {"atom": "N135", "isotope": "N-14", "isotropic": 26.6, "principal_values": [23.0, 23.2, 33.5]}], "localised_orbitals": [{"eV": 1.36, "spin": "up", "filling": 1.0, "share_on_the_near_atoms": 0.87, "largest_shares": {"H294": 0.28, "Ga120": 0.17, "O293": 0.13, "N135": 0.08}}, {"eV": 3.32, "spin": "down", "filling": 0.0, "share_on_the_near_atoms": 0.78, "largest_shares": {"H294": 0.23, "Ga120": 0.16, "O293": 0.1, "N135": 0.06}}], "included_correction_for_periodic_images_eV": 0.11}, {"charge": "0", "net_spin_moment_mu_B": 0, "atoms": [{"atom": "O293", "bonds_angstrom": {"Ga89": 1.845, "Ga118": 1.875, "Ga108": 1.912}, "bond_angles_degrees": [117.9, 120.3, 121.8], "iao_charge": -0.76}, {"atom": "H294", "bonds_angstrom": {"Ga120": 1.526}, "iao_charge": -0.15}], "new_bonds_angstrom": {"Ga89–O293": 1.84, "Ga108–O293": 1.91, "Ga118–O293": 1.88, "Ga120–H294": 1.53}, "largest_move_of_a_host_atom_angstrom": {"within 5 Å": 0.35, "beyond": 0.08}, "included_correction_for_periodic_images_eV": 0.0}], "hydrogen's_vibrations_in_r²SCAN": {"charge": "0", "stretches_with_only_that_bond's_atoms_moving_per_cm": [{"bond": "Ga120–H294", "length_angstrom": 1.523, "with_H": {"harmonic": 2189, "anharmonic_fundamental": 2169}, "with_D": {"harmonic": 1559, "anharmonic_fundamental": 1549}}], "harmonic_modes_of_its_H_with_all_other_atoms_held_per_cm": [510, 915, 2196], "their_zero_point_energy_eV": {"H": 0.224, "D": 0.159}}, "higher_forms_with_the_passivant": {"charge +2": {"HSE06": [{"eV_higher": 0.04, "net_spin_moment_mu_B": 0, "new_bonds_angstrom": {"N42–Ga87": 2.19, "Ga87–H294": 1.94, "Ga89–O293": 2.0, "N102–H294": 1.01, "Ga108–O293": 2.04, "Ga118–O293": 2.0, "Ga120–O293": 2.14}, "broken_bonds_angstrom": {"Ga87–N102": 2.89}}], "r²SCAN": [{"eV_higher": 0.04, "net_spin_moment_mu_B": 0, "new_bonds_angstrom": {"N42–Ga87": 2.2, "Ga87–H294": 1.92, "Ga89–O293": 2.0, "N102–H294": 1.01, "Ga108–O293": 2.04, "Ga118–O293": 2.0, "Ga120–O293": 2.13}, "broken_bonds_angstrom": {"Ga87–N102": 2.88}}, {"eV_higher": 0.14, "net_spin_moment_mu_B": 0, "new_bonds_angstrom": {"Ga89–O293": 2.01, "Ga90–H294": 1.91, "N105–H294": 1.01, "Ga108–O293": 2.04, "Ga118–O293": 2.04, "Ga120–O293": 2.1}, "broken_bonds_angstrom": {"Ga90–N105": 2.83}}, {"eV_higher": 0.26, "net_spin_moment_mu_B": 0, "new_bonds_angstrom": {"Ga89–O293": 2.04, "N105–H294": 1.03, "Ga108–O293": 2.04, "Ga118–O293": 2.05, "Ga120–O293": 2.12}}, {"eV_higher": 0.4, "net_spin_moment_mu_B": 0, "new_bonds_angstrom": {"N75–H294": 1.03, "Ga89–O293": 2.0, "Ga108–O293": 2.03, "Ga118–O293": 2.03, "Ga120–O293": 2.16}}, {"eV_higher": 0.73, "net_spin_moment_mu_B": 0, "new_bonds_angstrom": {"Ga89–O293": 2.06, "Ga108–O293": 2.12, "Ga118–O293": 2.05, "O293–H294": 0.97}}]}, "charge +1": {"HSE06": [{"eV_higher": 0.17, "net_spin_moment_mu_B": 1, "new_bonds_angstrom": {"Ga89–O293": 1.91, "N105–H294": 1.03, "Ga108–O293": 1.93, "Ga118–O293": 1.92, "Ga120–H294": 1.87}, "broken_bonds_angstrom": {"N105–Ga120": 2.75}}], "r²SCAN": [{"eV_higher": 0.17, "net_spin_moment_mu_B": 1, "new_bonds_angstrom": {"Ga89–O293": 1.91, "N105–H294": 1.04, "Ga108–O293": 1.93, "Ga118–O293": 1.93, "Ga120–H294": 1.84}, "broken_bonds_angstrom": {"N105–Ga120": 2.74}}, {"eV_higher": 0.36, "net_spin_moment_mu_B": 1, "new_bonds_angstrom": {"Ga89–O293": 1.93, "N105–H294": 1.02, "Ga108–O293": 1.92, "Ga114–Ga120": 2.67, "Ga118–O293": 1.95}, "broken_bonds_angstrom": {"N105–Ga114": 2.8}}, {"eV_higher": 0.41, "net_spin_moment_mu_B": 1, "new_bonds_angstrom": {"Ga89–O293": 2.05, "Ga108–O293": 2.04, "Ga118–O293": 2.05, "Ga120–O293": 2.04}}, {"eV_higher": 0.49, "net_spin_moment_mu_B": 1, "new_bonds_angstrom": {"Ga89–O293": 2.05, "Ga108–O293": 1.99, "Ga118–O293": 2.04, "Ga120–O293": 2.11}}, {"eV_higher": 0.53, "net_spin_moment_mu_B": 1, "new_bonds_angstrom": {"Ga89–O293": 1.89, "Ga90–H294": 1.92, "N105–H294": 1.02, "Ga108–O293": 1.94, "Ga118–O293": 1.92}, "broken_bonds_angstrom": {"Ga90–N105": 2.62}}]}, "charge 0": {"r²SCAN": [{"eV_higher": 0.45, "net_spin_moment_mu_B": 0, "new_bonds_angstrom": {"Ga89–O293": 2.17, "Ga89–H294": 1.7, "Ga108–O293": 2.02, "Ga118–O293": 2.03, "Ga120–O293": 1.94}}, {"eV_higher": 0.76, "net_spin_moment_mu_B": 0, "new_bonds_angstrom": {"Ga89–O293": 2.15, "Ga89–H294": 1.7, "Ga108–O293": 1.92, "Ga118–O293": 2.03, "Ga120–O293": 2.05}}]}}, "run_times": ["r²SCAN relaxation in our DFT code, 25 runs (292 to 293 atoms): 58 to 549 s each on 16 vCPUs (AMD EPYC, Intel Xeon).", "search of the defect's forms with the learned potential PET-MAD, 6 runs (292 to 293 atoms): 279 to 617 s each on 16 vCPUs (AMD EPYC, Intel Xeon).", "r²SCAN single point with a search for lower states in our DFT code, 5 runs (292 to 293 atoms): 136 to 545 s each on 16 vCPUs (AMD EPYC, Intel Xeon, Intel Xeon 6975P-C).", "r²SCAN rough single points on the proposed forms in our DFT code, 20 runs (292 to 293 atoms): 68 to 292 s each on 16 vCPUs (AMD EPYC, AMD EPYC 9755, Intel Xeon, Intel Xeon 6975P-C, Intel Xeon Platinum 8259CL).", "r²SCAN relaxation in our DFT code, 33 runs (292 to 293 atoms): 11 to 30 s each on one H100.", "relaxations with a learned potential, and not DFT, 15 runs (292 to 293 atoms): 7 to 21 s each on one shared H100.", "r²SCAN single point with a search for lower states in our DFT code, 4 runs (292 to 293 atoms): 12 to 24 s each on one H100.", "HSE06 relaxation in our DFT code (292 atoms): 342 s on 16 vCPUs (AMD EPYC).", "HSE06 single point with a search for lower states in our DFT code, 4 runs (292 to 293 atoms): 33 to 58 s each on one H200.", "HSE06 relaxation in our DFT code, 11 runs (292 to 293 atoms): 17 to 44 s each on one H100.", "HSE06 single point with a search for lower states in our DFT code, 5 runs (292 to 293 atoms): 36 to 64 s each on one H100.", "HSE06 single point with a search for lower states in our DFT code (292 atoms): 959 s on 32 vCPUs (Intel Xeon).", "HISS single point with a search for lower states in our DFT code, 6 runs (292 to 293 atoms): 50 to 78 s each on one H100.", "HISS single point with a search for lower states in our DFT code (292 atoms): 59 s on one H200.", "TASK single point with a search for lower states in our DFT code, 6 runs (292 to 293 atoms): 13 to 25 s each on one H100.", "TASK single point with a search for lower states in our DFT code (292 atoms): 134 s on 16 vCPUs (AMD EPYC).", "r²SCAN displacements of hydrogen in our DFT code (293 atoms): 691 s on 16 vCPUs (Intel Xeon 6975P-C).", "HSE06 relaxation in our DFT code, 5 runs (293 atoms): 14 to 27 s each on one H200."]}